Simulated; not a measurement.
{"material": "amorphous SiO₂/largely crystalline HfO₂ with an oxide layer of 75% Be and 25% Li", "family": "dipole layers between amorphous silica and largely crystalline hafnia", "design": {"dopant": "Li", "codopant": "Be", "share": 75}, "added_cations_1e14_per_cm2": {"Be": 5.44, "Li": 1.81}, "method": "Learned potentials made this structure. NEP89 quenched the two films, and PET-MAD relaxed them, and then, with every mass set to 25 u, melted the middle of the stack at 5000 K, held it at 3200 K for 4.5 ps, cooled it to 1400 K in 9 ps and then to 100 K, and relaxed it. r²SCAN at 500 eV (PAW, Γ point, dipole correction) then relaxed it for up to 12 steps, towards 0.12 eV/Å. Atoms tagged 0 stayed where the potentials put them, and those tagged 2 moved as one body. The undoped stacks' and crystalline oxides' values were calculated beforehand in the DFT code, with the same PAW files. A threshold shift is the vacuum step of a blank, which is the same stack with a layer of HfO₂, less this stack's.", "check_against_measurements": "This method missed its check: for six elements, differences between mean shifts were 0.32 V off, where 0.25 was allowed and predicting no change gives 0.44. That supports a large change's direction, and not its size. The other quantities are unchecked. No measured shift was compared for Be. No measured shift was compared for Li.", "limits": "There is no silicon channel, gate metal or fixed charge, and the layer was put at the interface by hand. The potentials have no explicit long-range electrostatics. PET-MAD's energies favour large dipoles more than r²SCAN's do, so it probably exaggerates differences between layers. The slab's free faces can set its gap. The melt's height is fixed by an assumed volume for each oxide, which the added thickness mostly repeats.", "note": "This is one small glass. Its step scatters from glass to glass by 0.6 to 1.2 V, depending on the layer, so only the mean of many is a prediction. A state's shares are as the DFT code divides it among the atoms, and another division would give other shares.", "zero_of_the_shifts": "The blank only adds HfO₂ to HfO₂, which should shift nothing, yet its vacuum step lies 0.26 ± 0.05 V from that of the stack with no layer, for an unknown cause. So the zero of these shifts is unsure by about that much, and those from the blank were mostly more negative than the measured ones. This layer's mean shift is negative from the blank and positive from the stack with no layer, so the calculation doesn't show which way it moves a threshold.", "threshold_shift_of_all_cells_V": {"mean": -0.21, "standard_error": 0.079, "cells": 128, "mean_from_the_stack_with_no_layer": 0.055}, "r2SCAN": {"vacuum_step_hafnia_less_silica_eV": -2.764, "slab_gap_eV": 3.122, "highest_filled_state_shares": {"Si": 0.04, "O": 0.93, "Hf": 0.0, "Be": 0.0, "Li": 0.02}, "lowest_empty_state_shares": {"Si": 0.0, "O": 0.39, "Hf": 0.61, "Be": 0.0, "Li": 0.0}, "threshold_shift_V": 1.164, "largest_force_left_eV_per_angstrom": 0.073, "dopants": {"Be": {"effective_coordination_number": 2.9, "oxygen_bond_angstrom": 1.535, "share_of_its_oxygens_on_Si": 0.59, "share_of_its_oxygens_on_Hf": 0.53}, "Li": {"effective_coordination_number": 2.84, "oxygen_bond_angstrom": 1.88, "share_of_its_oxygens_on_Si": 1.0, "share_of_its_oxygens_on_Hf": 0.2}}, "Si_O_Si_bridges": 40, "oxygens_on_one_Si": 16, "O_O_bonds": 0}, "structure_from_the_learned_potentials": {"cell_angstrom": [10.5, 10.5, 28.0], "elements": "Si Si Si Si O Si O O O O O O O O Si O Si O O O O Si Si O Si O Si Si O Si O Si O O Si O O Si Si O Si O O O Si O Si O O O O O O O O Si O O O Si O O O O O O Si O O O Si O O O O Hf Hf Hf O O Hf O Hf O Hf O O Hf O O Hf Hf O O Hf Hf O O Hf Hf O O O O Hf O O Hf O Hf O O Hf O O O O O O O Hf O O O O Hf Hf O O O O O Hf Hf O O O O O O O O Hf Hf O O Be O Be O Li Li Be Be O O Be O Be", "tags": "101101010100101010011001100100000010100100011100110111110010110101011110122222222111122111122121111111221112212121212212111211212211122212122222111111111111111", "positions_angstrom": [[5.163, 3.166, 12.361], [0.029, 0.477, 6.484], [2.784, 1.252, 12.955], [1.323, 0.982, 10.078], [0.359, 4.674, 5.844], [9.709, 2.753, 11.245], [9.82, 3.483, 7.866], [8.934, 1.943, 12.42], [0.684, 6.24, 8.054], [6.977, 0.11, 12.05], [0.181, 1.954, 5.832], [3.672, 9.9, 8.136], [2.32, 5.366, 12.735], [10.15, 7.222, 5.855], [4.374, 3.938, 9.79], [7.643, 7.976, 5.933], [10.271, 6.347, 9.423], [6.54, 6.491, 7.731], [8.519, 3.264, 5.564], [5.75, 10.442, 9.744], [7.723, 0.711, 14.506], [5.299, 6.483, 8.743], [2.772, 0.63, 7.534], [0.435, 3.624, 11.903], [7.546, 1.323, 13.002], [7.267, 3.893, 7.786], [9.726, 9.904, 9.004], [1.641, 4.65, 11.416], [4.418, 3.445, 8.235], [9.18, 8.419, 6.36], [9.658, 9.838, 5.684], [4.358, 3.107, 6.665], [4.987, 6.878, 5.653], [2.139, 1.494, 8.762], [5.355, 6.757, 15.263], [1.559, 10.446, 6.692], [2.531, 8.073, 12.872], [0.732, 6.16, 6.424], [6.57, 6.749, 6.143], [5.208, 7.966, 9.344], [3.713, 6.039, 6.315], [9.44, 8.628, 7.979], [3.912, 6.239, 7.919], [5.206, 2.92, 10.741], [4.55, 9.444, 9.462], [0.897, 5.474, 15.325], [8.556, 4.02, 8.741], [9.779, 0.637, 7.928], [3.811, 2.483, 12.92], [6.655, 6.527, 14.382], [2.232, 6.563, 5.922], [10.469, 1.806, 10.209], [5.249, 5.33, 9.857], [10.11, 7.731, 10.191], [8.552, 3.379, 10.248], [8.011, 7.392, 14.078], [7.074, 5.351, 5.493], [8.817, 5.601, 9.064], [3.947, 6.293, 14.55], [9.993, 3.36, 6.255], [0.799, 5.612, 10.464], [2.077, 1.071, 11.489], [3.708, 4.437, 5.967], [0.733, 9.973, 9.743], [3.584, 1.677, 6.576], [5.32, 8.253, 15.891], [7.146, 3.866, 6.161], [2.874, 4.081, 10.46], [3.458, 9.254, 10.713], [8.505, 10.057, 10.038], [3.747, 9.015, 12.336], [5.812, 2.971, 5.931], [0.971, 2.343, 16.577], [0.724, 6.639, 22.454], [7.728, 6.639, 22.447], [4.227, 0.02, 20.977], [5.976, 2.684, 22.077], [7.727, 0.022, 20.978], [5.977, 4.155, 20.684], [9.479, 6.684, 20.492], [9.476, 2.684, 22.084], [7.767, 0.781, 18.715], [4.172, 9.414, 17.094], [5.229, 8.473, 12.561], [0.817, 9.442, 16.728], [5.978, 6.683, 20.492], [9.477, 4.155, 20.693], [4.358, 4.068, 17.291], [2.507, 4.992, 17.25], [4.296, 5.524, 18.883], [7.733, 10.131, 16.108], [7.727, 5.27, 20.974], [7.723, 3.832, 22.504], [8.145, 8.427, 15.359], [0.727, 5.272, 20.98], [1.939, 7.053, 14.54], [6.357, 3.28, 17.552], [4.31, 8.019, 18.521], [0.488, 4.257, 17.211], [2.396, 1.685, 18.275], [4.133, 2.773, 18.788], [2.636, 7.852, 16.567], [2.473, 1.435, 20.495], [2.476, 9.408, 20.693], [9.722, 1.56, 18.376], [0.843, 2.918, 18.871], [2.512, 0.044, 16.789], [0.725, 0.022, 20.98], [5.978, 1.432, 20.494], [5.998, 6.853, 18.404], [2.473, 6.686, 20.496], [0.823, 0.282, 18.786], [4.227, 5.271, 20.976], [3.42, 2.566, 16.361], [4.228, 6.637, 22.45], [6.465, 2.507, 13.052], [9.476, 9.406, 20.688], [4.228, 3.83, 22.503], [4.187, 0.234, 18.794], [5.978, 9.404, 20.688], [5.854, 1.502, 18.424], [9.054, 3.322, 17.63], [7.628, 5.386, 18.788], [0.726, 1.39, 22.455], [0.642, 5.612, 18.834], [9.335, 6.893, 18.376], [2.476, 2.684, 22.08], [5.037, 4.705, 12.734], [7.725, 9.081, 22.505], [0.724, 9.082, 22.505], [3.658, 10.405, 13.165], [5.868, 0.155, 16.854], [2.484, 6.692, 18.319], [2.475, 7.934, 22.081], [4.227, 9.079, 22.504], [0.727, 3.832, 22.507], [5.506, 5.804, 16.634], [7.727, 1.389, 22.454], [0.493, 8.034, 18.107], [4.226, 1.388, 22.449], [2.477, 4.157, 20.691], [9.476, 1.435, 20.498], [5.977, 7.933, 22.077], [9.476, 7.933, 22.078], [7.642, 7.984, 18.179], [9.44, 5.759, 16.761], [6.58, 9.116, 12.506], [0.662, 8.492, 15.047], [7.086, 10.498, 10.423], [9.572, 0.083, 16.822], [8.828, 8.45, 11.188], [1.334, 8.38, 10.717], [3.822, 5.402, 13.18], [2.115, 2.101, 15.522], [1.817, 1.495, 14.192], [9.27, 6.426, 14.045], [7.701, 4.039, 17.893], [7.836, 8.268, 12.745], [9.927, 5.929, 15.275]]}, "structure_after_r2SCAN": {"cell_angstrom": [10.5, 10.5, 28.0], "elements": "Si Si Si Si O Si O O O O O O O O Si O Si O O O O Si Si O Si O Si Si O Si O Si O O Si O O Si Si O Si O O O Si O Si O O O O O O O O Si O O O Si O O O O O O Si O O O Si O O O O Hf Hf Hf O O Hf O Hf O Hf O O Hf O O Hf Hf O O Hf Hf O O Hf Hf O O O O Hf O O Hf O Hf O O Hf O O O O O O O Hf O O O O Hf Hf O O O O O Hf Hf O O O O O O O O Hf Hf O O Be O Be O Li Li Be Be O O Be O Be", "tags": "101101010100101010011001100100000010100100011100110111110010110101011110122222222111122111122121111111221112212121212212111211212211122212122222111111111111111", "positions_angstrom": [[5.128, 3.052, 12.376], [0.029, 0.477, 6.484], [2.682, 1.161, 12.89], [1.311, 0.943, 10.032], [0.359, 4.674, 5.844], [9.672, 2.685, 11.236], [9.82, 3.483, 7.866], [8.889, 1.862, 12.4], [0.684, 6.24, 8.054], [6.816, 0.179, 11.892], [0.181, 1.954, 5.832], [3.672, 9.9, 8.136], [2.253, 5.322, 12.617], [10.15, 7.222, 5.855], [4.382, 3.91, 9.785], [7.643, 7.976, 5.933], [10.271, 6.314, 9.402], [6.54, 6.491, 7.731], [8.519, 3.264, 5.564], [5.89, 10.454, 9.47], [7.574, 0.473, 14.36], [5.299, 6.483, 8.743], [2.772, 0.63, 7.534], [0.412, 3.532, 11.901], [7.48, 1.255, 12.943], [7.267, 3.893, 7.786], [9.726, 9.904, 9.004], [1.588, 4.537, 11.33], [4.418, 3.445, 8.235], [9.18, 8.419, 6.36], [9.658, 9.838, 5.684], [4.358, 3.107, 6.665], [4.987, 6.878, 5.653], [2.139, 1.494, 8.762], [5.311, 6.803, 14.88], [1.559, 10.446, 6.692], [2.448, 7.967, 12.412], [0.732, 6.16, 6.424], [6.57, 6.749, 6.143], [5.198, 7.954, 9.382], [3.713, 6.039, 6.315], [9.44, 8.628, 7.979], [3.912, 6.239, 7.919], [5.182, 2.875, 10.754], [4.643, 9.486, 9.38], [0.718, 5.421, 14.905], [8.556, 4.02, 8.741], [9.779, 0.637, 7.928], [3.864, 2.241, 12.974], [6.603, 6.538, 14.012], [2.232, 6.563, 5.922], [10.443, 1.73, 10.219], [5.234, 5.317, 9.865], [10.149, 7.67, 10.213], [8.545, 3.348, 10.24], [7.978, 7.385, 13.742], [7.074, 5.351, 5.493], [8.817, 5.601, 9.064], [3.865, 6.45, 14.214], [9.993, 3.36, 6.255], [0.734, 5.456, 10.383], [2.154, 1.045, 11.375], [3.708, 4.437, 5.967], [0.747, 9.93, 9.711], [3.584, 1.677, 6.576], [5.387, 8.207, 15.752], [7.146, 3.866, 6.161], [2.87, 3.999, 10.447], [3.639, 9.48, 10.69], [8.533, 10.047, 10.055], [3.687, 9.018, 12.248], [5.812, 2.971, 5.931], [0.44, 2.305, 16.145], [0.529, 6.758, 21.925], [7.532, 6.757, 21.918], [4.032, 0.138, 20.448], [5.781, 2.803, 21.548], [7.531, 0.14, 20.449], [5.781, 4.274, 20.155], [9.283, 6.802, 19.962], [9.28, 2.802, 21.555], [7.565, 0.778, 18.141], [3.954, 9.531, 16.608], [5.154, 8.548, 12.673], [0.629, 9.487, 16.081], [5.782, 6.801, 19.962], [9.282, 4.274, 20.164], [4.107, 4.178, 16.842], [2.305, 5.19, 16.803], [4.139, 5.636, 18.37], [7.514, 9.876, 15.99], [7.532, 5.388, 20.445], [7.527, 3.95, 21.975], [8.198, 8.276, 15.11], [0.532, 5.39, 20.451], [1.805, 6.998, 14.104], [6.15, 3.374, 17.072], [4.036, 8.147, 18.067], [0.268, 4.334, 16.756], [2.194, 1.746, 17.822], [3.958, 2.849, 18.29], [2.487, 7.965, 16.022], [2.278, 1.554, 19.966], [2.28, 9.526, 20.164], [9.554, 1.624, 17.786], [0.724, 3.048, 18.375], [2.284, 0.127, 16.309], [0.529, 0.14, 20.451], [5.783, 1.551, 19.965], [5.756, 7.009, 17.852], [2.277, 6.805, 19.967], [0.629, 0.384, 18.33], [4.031, 5.389, 20.446], [2.915, 2.755, 15.994], [4.033, 6.755, 21.921], [6.472, 2.501, 13.081], [9.28, 9.525, 20.159], [4.032, 3.948, 21.974], [3.971, 0.328, 18.285], [5.782, 9.523, 20.158], [5.673, 1.598, 17.89], [8.827, 3.448, 17.277], [7.417, 5.555, 18.254], [0.53, 1.508, 21.926], [0.392, 5.727, 18.335], [9.126, 6.993, 17.828], [2.281, 2.802, 21.551], [4.929, 4.571, 12.792], [7.53, 9.199, 21.976], [0.528, 9.2, 21.976], [3.329, 10.221, 13.302], [5.612, 0.232, 16.365], [2.234, 6.874, 17.814], [2.28, 8.053, 21.552], [4.032, 9.197, 21.975], [0.531, 3.951, 21.978], [5.393, 5.782, 16.188], [7.531, 1.508, 21.925], [0.335, 8.094, 17.513], [4.03, 1.506, 21.92], [2.281, 4.275, 20.162], [9.28, 1.554, 19.968], [5.781, 8.051, 21.548], [9.28, 8.052, 21.548], [7.453, 8.192, 17.704], [9.227, 5.797, 16.259], [6.488, 9.199, 12.391], [0.524, 8.471, 14.45], [7.113, 10.538, 10.311], [9.388, -0.0, 16.414], [8.728, 8.363, 10.985], [1.307, 8.338, 10.726], [3.747, 5.389, 13.011], [1.662, 2.184, 15.183], [1.507, 1.503, 13.892], [9.175, 6.362, 13.53], [7.476, 4.178, 17.388], [7.748, 8.362, 12.503], [9.764, 5.872, 14.785]]}, "run_times": ["melt and quench of 2 cells with the learned potential PET-MAD, 64 runs (159 atoms): 2,230 to 5,603 s each on 4 vCPUs (AMD EPYC, Intel Xeon).", "r²SCAN relaxation, 128 runs (159 atoms): 107 to 1,411 s each on 16 vCPUs (AMD EPYC, Intel Xeon).", "HSE06 single point, 4 runs (159 atoms): 487 to 757 s each on 16 vCPUs (AMD EPYC, Intel Xeon)."]}